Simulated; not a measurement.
{"formula": "MgPd2Au5", "space_group": "Pbam", "property": "orbital make-up of the electronic states", "method": {"name": "r²SCAN, with Löwdin's projections of the states", "program": "our DFT code", "known_error": "In our tests on 61 crystals, our DFT code and VASP agreed within 0.05 eV on a centre and 1 point on a share nine times in ten, but another choice of orbitals often changes a share by 10 to 60% of itself, and typically moves a centre by 0.1 eV, or by 0.3 for an early metal's d and 0.7 for a metal's p."}, "notes": ["Our DFT code projects the states on free atoms' orbitals, made orthogonal by Löwdin's method, and our own script averages over energy, so counts and shares are approximate.", "A shell's centre is the mean energy of the middle 80% of its filled states, over all its element's atoms, and its marks are the means around their 10% and 90% points. Its count includes its share of the bonds, so a formally empty shell has one too.", "Energies are from the Fermi level, and states are counted down to −12 eV. A shell may have gaps between its marks, so its centre is a mean and needn't be a level. Weight in a distant band can pull a mark far out, and the centre too.", "Densities of states are of both spins, and are converged to about 5%, except beside narrow peaks and in dips. Those at the Fermi level are averaged over about 0.1 eV, so beside a steep edge they take in its tail.", "These states are calculated without spin–orbit coupling, which would split Au 5d."], "caution": "Some of these results are doubtful; see the notes after them.", "values": {"filled_shells": {"Pd 4d": {"electrons_per_atom": 9.5, "centre_eV": -2.32, "lower_mark_eV": -5.0, "upper_mark_eV": -1.1}, "Au 5d": {"electrons_per_atom": 9.8, "centre_eV": -4.26, "lower_mark_eV": -6.0, "upper_mark_eV": -2.0}}, "states_at_the_fermi_level_per_eV_per_atom": 0.22, "mean_states_per_eV_per_atom_in_ranges_from_the_fermi_level": {"−1.5 to 0 eV": 0.73, "−0.3 to 0 eV": 0.3, "0 to 0.3 eV": 0.2, "0 to 1.5 eV": 0.25}, "shares_at_the_fermi_level_percent": {"Au 5d": 21, "Pd 4d": 17, "the rest": 62}, "states_at_the_fermi_level_per_eV_per_atom_of_its_element": {"Pd 4d": 0.15, "Au 5d": 0.075}}, "structure": {"cell": {"a": 5.74, "b": 11.488, "c": 4.046}, "sites": [["Mg", "2a", 0, 0, 0], ["Pd", "4h", 0.2507, 0.123, 0.5], ["Au", "2c", 0, 0.5, 0], ["Au", "4g", 0.0029, 0.2451, 0], ["Au", "4h", 0.2473, 0.877, 0.5]], "relaxed_in": "r²SCAN", "starting_structure": "a calculated one from the Open Quantum Materials Database"}, "ground_state": {"method": "r²SCAN", "program": "our DFT code", "energy_above_hull_meV_per_atom": 0, "magnetic_order": "none"}, "notes_on_the_results": {"notes": ["Within 1.5 eV of the Fermi level the density of states, per eV and atom and averaged over about 0.1 eV, is highest (1.89) at the lower end of that range. Within 1.5 eV of the Fermi level it is lowest (0.19) at +0.25 eV.", "The rest of the states lies in shells that aren't named, such as most elements' outer s, or in no orbital, as between the atoms. At the Fermi level it is so large that the named shells are a poor description. Most metals' empty p shells aren't projected on, so their neighbours' counts and shares take in part of that weight."]}, "run_times": {"this_property": ["Our DFT code, r²SCAN single point with density of states (16 atoms, 162 k-points, 1,152-point k-mesh for the density of states): 57 s on 16 vCPUs (AMD EPYC)."]}}